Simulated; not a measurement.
{"formula": "AgGaTeS", "space_group": "Cc", "property": "refractive index and optical absorption", "method": {"name": "r²SCAN+rVV10 by independent particles, moved to HSE06's gap, without excitons, local fields, phonons or spin–orbit coupling", "program": "dft", "known_error": "In our tests on 54 crystals with direct gaps over 1.2 eV, it missed the refractive index measured below the gap by 3% on average, while Abbe numbers were about a quarter too high, and absorption near the edge was often only half the measured."}, "notes": ["If p, d or f levels of Te form a band edge, spin–orbit coupling mixes them, which can shrink the spread between polarisations.", "The onsets share the error of HSE06's gap. In our tests on 80 compounds of Cu or Ag, HSE06 missed the measured gap by 0.35 eV on average, and was usually too narrow.", "The remaining notes are on the crystal's structure and ground state.", "r²SCAN+rVV10 puts Cu's and Ag's filled d levels too high, so such a compound's gap is typically 0.6 to 1.1 eV too narrow, and can close."], "caution": "Some of these results are doubtful; see the notes after them.", "values": {"refractive_index_at_long_wavelengths": 2.77, "electronic_permittivity": 7.65, "refractive_index_at_589_nm": 3.18, "refractive_index_at_589_nm_by_polarisation": {"nearly perpendicular to the ab plane": 3.1, "at 6° from a": 3.21, "along b": 3.22}, "birefringence_at_long_wavelengths": 0.095, "birefringence_at_589_nm": 0.121, "abbe_number": null, "onset_of_direct_absorption_at_1_per_μm_eV": 1.82, "onset_above_band_gap_eV": 0.19, "onset_of_direct_absorption_at_10_per_μm_eV": 2.72, "direct_absorption_at_589_nm_per_μm": 2.9, "efficiency_of_an_ideal_solar_cell_0.5_μm_thick_by_direct_absorption_percent": 24.4}, "structure": {"cell": {"a": 8.519, "b": 8.545, "c": 6.87, "beta": 125.84}, "sites": [["Ag", "4a", 0, 0.152, 0], ["Ga", "4a", 0.0377, 0.3894, 0.5004], ["Te", "4a", 0.1611, 0.1314, 0.7473], ["S", "4a", 0.1377, 0.3969, 0.253]], "relaxed_in": "r²SCAN+rVV10", "starting_structure": "a calculated one, made by putting other elements into a structure from the Materials Project or the Crystallography Open Database and relaxing it with the learned potential PET-OMat"}, "ground_state": {"method": "r²SCAN+rVV10", "program": "dft", "energy_above_hull_meV_per_atom": 27, "magnetic_order": "none"}, "notes_on_the_results": {"notes": ["Every transition is moved up by 0.55 eV, which makes the least direct gap 1.63 eV, as in HSE06. That is also its band gap.", "The transition across r²SCAN+rVV10's least direct gap, at Γ, is allowed: its Kane energy 2|p|²/m is 2.71 eV, as a mean over polarisations.", "Some polarisation reaches 1 per μm at 1.66 eV, and at 2.04 eV all of them do, a spread of 0.38 eV. The first polarisation lies at 52° from c and the last at 15° from a, 89° apart.", "Up to 9 eV, the mean ε₂, smoothed, has peaks of 7.6 at 3.2 eV and 9.7 at 5.5 eV.", "Light of 589 nm lies above the direct gap, so the index there is the real part of a complex one, which we haven't tested and which can change fast with the wavelength. The mean index rises by 0.2954 from 656 to 486 nm, for an Abbe number of 7.4, which doesn't count, since the crystal absorbs at or near those wavelengths.", "Sunlight (AM1.5G) offers 24.6 mA/cm² above the band gap of 1.63 eV, of which a film 500 nm thick on a mirror, with no reflection at its front, absorbs 20.0. With only the radiative loss of a perfect absorber with that gap, a film's efficiency would be 24.4%.", "Spin–orbit coupling, which is left out, narrows the least direct gap by 0.07 eV, and may move the onsets by as much."]}, "run_times": {"this_property": ["HSE06 single point with band energies (8 atoms, 75 k-points, bands at 4 k-points): 43 s on 16 vCPUs (AMD EPYC).", "r²SCAN+rVV10 single point with independent-particle optics, 2 runs (8 atoms, 80 k-points): 33 s (1 k-point for the optics, 13 empty bands) and 4.7 min (38 empty bands) on 4 vCPUs (AMD EPYC).", "Together these used 32 vCPU-minutes."]}}